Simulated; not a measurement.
{"material": "amorphous Al₀.₇Ta₀.₃O₁.₈ on Si₃Ge", "family": "amorphous insulators on silicon, germanium and other cubic channels", "design": {"channel": "Si3Ge", "host": "Al", "guest": "Ta", "share": 0.3, "nitrogen": 0}, "what": "one cell of amorphous Al₀.₇Ta₀.₃O₁.₈", "formula": "Al28Ta12O72", "method": "Quenched from the melt with the learned potential PET-MAD, which also gave the vibrations, and relaxed with its cell in r²SCAN (our DFT code). The gap with vibrations is from one snapshot, so its difference from the gap at rest is noisy. A gap is at Γ. It passes over one filled level for every 20 anions, and up to as many empty ones that are spread over fewer than ten atoms. The number of empty levels that are passed over is 4 in r²SCAN, 3 in HSE06, and in dielectric-dependent PBE0 3 at rest and 4 in the snapshot. So those four gaps may not all end on the same level. With 3 empty levels passed over in each, and the same filled ones, the gaps would be 4.38, 5.57, 7.01 and 6.67 eV. Our DFT code is version 0.2.0, and VASP is version 6.6.1, in our patched build r10. PET-MAD gives forces in two ways, as the gradient of its energy and by a quicker direct prediction, which needn't agree with it. This cell was quenched with the gradient, and the glasses in the method's own check against measurements with the direct forces. The optical permittivity is from r²SCAN in VASP.", "check_against_measurements": {"summary": "This method failed its check, against internal photoemission from one group on 12 channels and photoemission from seven groups on silicon. Between channels, a change in the insulator's conduction edge over the channel's valence edge was 0.68 eV off (root mean square), where 0.5 was allowed and predicting no change gives 0.70. A change of insulator was 0.69 eV off for electrons, against 0.64, and 0.87 for holes, against 0.92. Without silica, both were about twice as far off as predicting no change. Against internal photoemission, the conduction edges of insulators other than silica lay 0.5 eV too low on silicon, on average, and 0.5 eV too high on germanium. Barriers for holes were 0.7 eV too high on average, and Al₂O₃'s and HfO₂'s on silicon 0.9 to 2.3 eV too high. Nine of the alloy channels weren't compared, SiGe among them. The channel's gap, which the barrier for electrons subtracts, is unchecked, as are the density, the permittivity and the bonds.", "properties": {}}, "caveats": ["By our own rule, a cell is partly crystallised if its cations' strongest Bragg peak is over half a perfect crystal's. Glassy ones have 0.15 to 0.4 of it, and some lie between.", "The hybrid's gaps of these glasses can miss those of real films by about 2 eV either way. Silica's is 9.9 eV against a measured 8.9 (Afanas'ev and Stesmans, 2000)."], "quench_ps": 14.1, "partly_crystallised": false, "density_g_cm3": 4.67, "optical_permittivity_zz": 3.17, "gap_ev": {"r2scan": 4.639, "hse06": 5.574, "dielectric_dependent_pbe0": 7.006, "dielectric_dependent_pbe0_with_vibrations": 6.935}, "cations": {"Al": {"anions_around": 4.5, "median_bond_angstrom": 1.801}, "Ta": {"anions_around": 5.667, "median_bond_angstrom": 1.956}}, "largest_force_left_ev_angstrom": 0.03, "structure_from_learned_potential": {"lattice_angstrom": [[11.323, 0.0, 0.0], [0.0, 11.323, 0.0], [0.0, 0.0, 11.323]], "sites_fractional": [["O", 0.0869, 0.2031, 0.6463], ["O", 0.3151, 0.7483, 0.1685], ["O", 0.5115, 0.2525, 0.6549], ["Al", 0.5785, 0.115, 0.6269], ["O", 0.2187, 0.227, 0.8454], ["Ta", 0.9464, 0.2946, 0.1262], ["Al", 0.8711, 0.9144, 0.7635], ["O", 0.9556, 0.7279, 0.5276], ["Ta", 0.2241, 0.2178, 0.2559], ["O", 0.5152, 0.4525, 0.7307], ["O", 0.6167, 0.0681, 0.0789], ["O", 0.3898, 0.8277, 0.5853], ["O", 0.7654, 0.6808, 0.4437], ["O", 0.4254, 0.9132, 0.3447], ["O", 0.396, 0.514, 0.104], ["Ta", 0.6155, 0.5811, 0.4453], ["Al", 0.4647, 0.1126, 0.1063], ["Ta", 0.5965, 0.9809, 0.3657], ["O", 0.939, 0.9667, 0.634], ["Ta", 0.8994, 0.8019, 0.0899], ["O", 0.2248, 0.5746, 0.7407], ["Al", 0.4392, 0.9902, 0.866], ["Al", 0.336, 0.9047, 0.2148], ["Al", 0.3962, 0.7924, 0.4382], ["O", 0.0058, 0.0893, 0.8913], ["O", 0.9281, 0.821, 0.8829], ["O", 0.8984, 0.261, 0.7289], ["O", 0.4666, 0.6826, 0.7366], ["Al", 0.3925, 0.9741, 0.633], ["O", 0.4383, 0.9477, 0.1089], ["O", 0.2914, 0.3548, 0.5974], ["O", 0.052, 0.7506, 0.341], ["Al", 0.0441, 0.565, 0.0732], ["O", 0.696, 0.4999, 0.3203], ["O", 0.3982, 0.1111, 0.9612], ["O", 0.6665, 0.6049, 0.6092], ["Ta", 0.8599, 0.6665, 0.8399], ["O", 0.5375, 0.2606, 0.1317], ["Al", 0.7769, 0.1686, 0.7612], ["O", 0.7317, 0.111, 0.6223], ["O", 0.146, 0.5635, 0.2179], ["Al", 0.0975, 0.4609, 0.3649], ["O", 0.6886, 0.613, 0.8521], ["O", 0.5075, 0.6914, 0.4017], ["O", 0.1769, 0.7758, 0.6483], ["Ta", 0.8382, 0.414, 0.3471], ["Al", 0.2522, 0.4577, 0.1403], ["Al", 0.5845, 0.5888, 0.7383], ["Al", 0.3961, 0.6708, 0.0595], ["O", 0.0506, 0.7235, 0.1015], ["O", 0.7368, 0.9427, 0.4469], ["O", 0.5485, 0.8945, 0.9145], ["Ta", 0.8774, 0.0256, 0.4942], ["O", 0.4441, 0.3394, 0.9217], ["Al", 0.4459, 0.3827, 0.6028], ["Al", 0.222, 0.2038, 0.568], ["O", 0.9715, 0.9836, 0.3634], ["O", 0.8329, 0.1672, 0.0706], ["O", 0.913, 0.1805, 0.4775], ["O", 0.6257, 0.8747, 0.2391], ["O", 0.1668, 0.5638, 0.4973], ["O", 0.001, 0.3454, 0.289], ["O", 0.0191, 0.2981, 0.9789], ["O", 0.7957, 0.7857, 0.7133], ["Al", 0.9566, 0.2908, 0.5787], ["Al", 0.6858, 0.1917, 0.1581], ["O", 0.1728, 0.4991, 0.0054], ["O", 0.9309, 0.4607, 0.1103], ["O", 0.8274, 0.3797, 0.502], ["O", 0.2039, 0.1867, 0.4118], ["O", 0.5029, 0.0336, 0.7334], ["Ta", 0.0565, 0.2279, 0.8177], ["O", 0.3303, 0.9051, 0.7916], ["Al", 0.131, 0.5187, 0.8551], ["O", 0.3222, 0.7007, 0.9232], ["Ta", 0.1256, 0.7232, 0.5036], ["O", 0.9682, 0.9613, 0.1014], ["O", 0.6395, 0.1201, 0.2972], ["Ta", 0.3174, 0.7372, 0.7605], ["O", 0.2958, 0.0827, 0.6079], ["O", 0.0669, 0.386, 0.5141], ["O", 0.0782, 0.1553, 0.1884], ["O", 0.2754, 0.3015, 0.0922], ["Al", 0.3218, 0.2467, 0.9514], ["O", 0.2335, 0.3857, 0.2908], ["O", 0.0885, 0.4055, 0.7593], ["Al", 0.5017, 0.3964, 0.0612], ["O", 0.6313, 0.4682, 0.0413], ["Al", 0.9044, 0.7015, 0.3695], ["O", 0.7718, 0.91, 0.0325], ["O", 0.6712, 0.2454, 0.8376], ["O", 0.5123, 0.4586, 0.4878], ["O", 0.7887, 0.2993, 0.225], ["O", 0.8082, 0.6695, 0.0212], ["Al", 0.88, 0.0422, 0.9827], ["Al", 0.1664, 0.7361, 0.2328], ["Al", 0.8156, 0.6806, 0.5957], ["Al", 0.1671, 0.4543, 0.6253], ["O", 0.2536, 0.7565, 0.393], ["Al", 0.0502, 0.0004, 0.2303], ["O", 0.9466, 0.546, 0.3565], ["O", 0.887, 0.584, 0.7021], ["O", 0.553, 0.7112, 0.0596], ["O", 0.8502, 0.7696, 0.2373], ["O", 0.8036, 0.0328, 0.8396], ["Ta", 0.6046, 0.895, 0.0681], ["Al", 0.5453, 0.3156, 0.802], ["O", 0.3508, 0.1183, 0.2193], ["O", 0.5178, 0.0302, 0.5121], ["Al", 0.6622, 0.6092, 0.0104], ["O", 0.1802, 0.9157, 0.2235], ["O", 0.9989, 0.59, 0.9094]]}, "structure_after_r2scan": {"lattice_angstrom": [[11.289, -0.064, 0.122], [-0.064, 11.497, -0.083], [0.122, -0.083, 11.177]], "sites_fractional": [["O", 0.0874, 0.2044, 0.6422], ["O", 0.3152, 0.7484, 0.1657], ["O", 0.5139, 0.2548, 0.6506], ["Al", 0.5778, 0.1167, 0.6273], ["O", 0.2227, 0.2277, 0.8397], ["Ta", 0.9455, 0.2956, 0.1279], ["Al", 0.8725, 0.9094, 0.7634], ["O", 0.9554, 0.7236, 0.5304], ["Ta", 0.2239, 0.2233, 0.2558], ["O", 0.5174, 0.4508, 0.7347], ["O", 0.6168, 0.069, 0.0759], ["O", 0.389, 0.83, 0.5857], ["O", 0.7641, 0.6838, 0.444], ["O", 0.4231, 0.9125, 0.3438], ["O", 0.3957, 0.5146, 0.1031], ["Ta", 0.6132, 0.5849, 0.4448], ["Al", 0.465, 0.1148, 0.1059], ["Ta", 0.5952, 0.9826, 0.3633], ["O", 0.9374, 0.9639, 0.6313], ["Ta", 0.9025, 0.8035, 0.0898], ["O", 0.2241, 0.5733, 0.7383], ["Al", 0.4372, 0.9898, 0.8689], ["Al", 0.3359, 0.9012, 0.213], ["Al", 0.3963, 0.7925, 0.4366], ["O", 0.0097, 0.0897, 0.8907], ["O", 0.9317, 0.8186, 0.8819], ["O", 0.8988, 0.2564, 0.7316], ["O", 0.4645, 0.6788, 0.7277], ["Al", 0.3907, 0.9755, 0.6327], ["O", 0.4371, 0.9514, 0.1069], ["O", 0.2923, 0.3535, 0.5983], ["O", 0.0532, 0.751, 0.3433], ["Al", 0.0424, 0.5649, 0.0761], ["O", 0.6964, 0.5001, 0.3218], ["O", 0.3957, 0.1121, 0.9623], ["O", 0.6666, 0.6015, 0.6097], ["Ta", 0.8606, 0.6648, 0.8405], ["O", 0.5399, 0.2615, 0.1307], ["Al", 0.7782, 0.1623, 0.7637], ["O", 0.7317, 0.1064, 0.6229], ["O", 0.1447, 0.565, 0.2185], ["Al", 0.0971, 0.4633, 0.367], ["O", 0.6862, 0.6143, 0.8536], ["O", 0.5086, 0.6948, 0.3993], ["O", 0.1746, 0.7734, 0.6529], ["Ta", 0.8372, 0.4155, 0.3489], ["Al", 0.2502, 0.459, 0.1398], ["Al", 0.5823, 0.5881, 0.7403], ["Al", 0.3972, 0.6682, 0.0579], ["O", 0.0515, 0.7226, 0.102], ["O", 0.7349, 0.945, 0.4423], ["O", 0.5494, 0.896, 0.9088], ["Ta", 0.8753, 0.0267, 0.4944], ["O", 0.4465, 0.3373, 0.9229], ["Al", 0.4468, 0.3838, 0.6048], ["Al", 0.2271, 0.2029, 0.5701], ["O", 0.9713, 0.9838, 0.3616], ["O", 0.8345, 0.165, 0.072], ["O", 0.9131, 0.1795, 0.4771], ["O", 0.624, 0.8762, 0.2348], ["O", 0.1663, 0.5637, 0.4966], ["O", 0.0018, 0.3465, 0.2889], ["O", 0.0213, 0.297, 0.9798], ["O", 0.7964, 0.7814, 0.716], ["Al", 0.9567, 0.2897, 0.5787], ["Al", 0.6857, 0.192, 0.1569], ["O", 0.171, 0.4987, 0.0053], ["O", 0.9288, 0.4596, 0.1138], ["O", 0.8259, 0.377, 0.5038], ["O", 0.2067, 0.1923, 0.4136], ["O", 0.4976, 0.0387, 0.7345], ["Ta", 0.0593, 0.2267, 0.8163], ["O", 0.3295, 0.9026, 0.796], ["Al", 0.1304, 0.5178, 0.855], ["O", 0.3243, 0.6976, 0.922], ["Ta", 0.1258, 0.7207, 0.5051], ["O", 0.9721, 0.9609, 0.0994], ["O", 0.6386, 0.1211, 0.2971], ["Ta", 0.3171, 0.7375, 0.7593], ["O", 0.2919, 0.0791, 0.6071], ["O", 0.0648, 0.3884, 0.5152], ["O", 0.0798, 0.1546, 0.1904], ["O", 0.2728, 0.3047, 0.091], ["Al", 0.3222, 0.246, 0.9499], ["O", 0.2317, 0.3904, 0.2916], ["O", 0.0885, 0.4035, 0.7605], ["Al", 0.5031, 0.3959, 0.0626], ["O", 0.6313, 0.4717, 0.0437], ["Al", 0.9056, 0.7016, 0.3706], ["O", 0.7744, 0.9106, 0.0336], ["O", 0.6685, 0.2387, 0.8364], ["O", 0.5072, 0.4656, 0.4896], ["O", 0.7867, 0.3006, 0.2259], ["O", 0.8074, 0.672, 0.0237], ["Al", 0.8838, 0.0409, 0.9837], ["Al", 0.1662, 0.7351, 0.2317], ["Al", 0.814, 0.6765, 0.5965], ["Al", 0.1675, 0.4535, 0.6242], ["O", 0.2549, 0.7526, 0.3919], ["Al", 0.0542, 0.0018, 0.2284], ["O", 0.9459, 0.5466, 0.3595], ["O", 0.8836, 0.5804, 0.7016], ["O", 0.5519, 0.714, 0.0573], ["O", 0.8531, 0.7723, 0.2398], ["O", 0.8071, 0.0291, 0.8404], ["Ta", 0.6049, 0.8979, 0.0633], ["Al", 0.5485, 0.315, 0.8009], ["O", 0.3514, 0.1268, 0.2204], ["O", 0.5156, 0.0308, 0.5126], ["Al", 0.6614, 0.6111, 0.0134], ["O", 0.1811, 0.9149, 0.223], ["O", 0.9987, 0.5901, 0.9107]]}, "run_times": ["r²SCAN and HSE06 on the channel's crystal in our DFT code (8 atoms): 120 s on 16 vCPUs (Intel Xeon).", "melt and quench of the insulator on the channel with PET-MAD, 10 runs (233 atoms): 605 to 1,490 s each on 16 vCPUs (AMD EPYC, Intel Xeon).", "r²SCAN relaxation of the stack in our DFT code, 10 runs (233 atoms): 104 to 267 s each on 16 vCPUs (AMD EPYC, Intel Xeon).", "melt, quench and vibrations of the glass with PET-MAD, on its energy's gradient, 6 runs (112 atoms): 3,404 to 3,529 s each on 4 vCPUs (AMD EPYC).", "r²SCAN relaxation of the glass in our DFT code, 6 runs (112 atoms): 133 to 341 s each on 16 vCPUs (AMD EPYC, Intel Xeon).", "levels of the glass in our DFT code, once with HSE06 and twice with dielectric-dependent PBE0, 6 runs (112 atoms): 190 to 817 s each on 16 vCPUs (AMD EPYC, Intel Xeon)."]}